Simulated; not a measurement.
{"formula": "NiS2O6F2", "space_group": "P-3", "property": "electric field gradients and quadrupole couplings", "method": {"name": "r²SCAN+U+rVV10 (U = 2.4 eV on Ni)", "program": "our DFT code", "known_error": "In our tests on 74 crystals, none a known magnet or with a U, 83 quadrupole couplings lay typically 10% from the measured ones, but small ones can be far off, and in four salts with nearly degenerate d orbitals Fe's Mössbauer splittings were mostly 1.6 to 3 times too large."}, "notes": ["The gradients are for atoms at rest. Vzz is the tensor's principal value of largest size. A coupling is the size of eQVzz/h, for the isotope's tabulated quadrupole moment Q (Stone, IAEA, INDC(NDS)-0833, 2021).", "The gradient at Ni is less sure than the known error says. In our repeats of gradients over 0.3 × 10²¹ V/m² that passed our other checks, our DFT code's and VASP's sizes differed by over a quarter at 17 of 48 sites of Ni and 12 of 44 of Ir, against 4% of all others.", "The gradients are those of the magnetic state, whose order, uneven filling of the orbitals or slight distortion can give a site a gradient or an asymmetry that the structure's symmetry forbids. Where it makes a site's atoms differ, the largest is given. An NQR line leaves out the hyperfine field of that order, which would split it.", "The remaining notes are on the crystal's structure and ground state.", "In our tests on oxides of divalent Mn or Ni, the gap in r²SCAN with a U was mostly too narrow, by up to 1.8 eV.", "r²SCAN+U+rVV10 can choose the wrong magnetic order, or give one to a crystal that really has none."], "caution": "The crystal's structure or ground state is in some doubt; see the notes after the results.", "structure": {"cell": {"a": 4.89, "c": 6.679}, "sites": [["Ni", "1a", 0, 0, 0], ["S", "2d", "1/3", "2/3", 0.2304], ["O", "6g", 0.0622, 0.3645, 0.1803], ["F", "2d", "1/3", "2/3", 0.4634]], "relaxed_in": "r²SCAN+U+rVV10 (U = 2.4 eV on Ni)", "starting_structure": "a calculated one from the Alexandria database"}, "values": {"sites": {"Ni": {"Vzz_1e21_V_per_m2": -0.28, "asymmetry": 0.0, "isotope": "61Ni", "quadrupole_coupling_size_MHz": 1.09, "highest_NQR_line_MHz": 0.545}, "S": {"Vzz_1e21_V_per_m2": 7.79, "asymmetry": 0.0, "isotope": "33S", "quadrupole_coupling_size_MHz": 13.1, "highest_NQR_line_MHz": 6.53}, "O": {"Vzz_1e21_V_per_m2": 13.8, "asymmetry": 0.18, "Vzz_axis": "towards a neighbouring S", "isotope": "17O", "quadrupole_coupling_size_MHz": 8.56, "highest_NQR_line_MHz": 2.55}, "F": {"Vzz_1e21_V_per_m2": 24.7, "asymmetry": 0.0}}}, "ground_state": {"method": "r²SCAN+U+rVV10", "program": "our DFT code", "energy_above_hull_meV_per_atom": 0, "magnetic_order": "ferromagnetic", "kind_of_order_is_decided_in_this_method": false}, "notes_on_the_results": {"notes": ["By Löwdin's projections, O's p orbital along the axis of Vzz holds 1.46 electrons, and the two across it 1.78 each on average. These counts move charge from anions to cations, so they compare only between sites with like neighbours, and to about 0.03 electron. In our tests such counts followed large changes of a gradient, but not always those of about 10%.", "The remaining notes are on the crystal's structure and ground state.", "The magnetic order is undecided, since the lowest states are too close to rank with confidence."]}, "run_times": {"this_property": ["Our DFT code, r²SCAN+U+rVV10 single point with electric field gradients (11 atoms, 288 k-points, spin-polarised): 19 s on 16 vCPUs (AMD EPYC).", "Our DFT code, r²SCAN+U+rVV10 single point (11 atoms, 288 k-points, spin-polarised): 22 s on 16 vCPUs (AMD EPYC).", "Together these used 11 vCPU-minutes."]}}